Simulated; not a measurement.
{"material": "amorphous SiO₂/largely crystalline HfO₂ with an oxide layer of 75% Ho and 25% Ce", "family": "dipole layers between amorphous silica and largely crystalline hafnia", "design": {"dopant": "Ho", "codopant": "Ce", "share": 25}, "added_cations_1e14_per_cm2": {"Ce": 1.81, "Ho": 5.44}, "method": "Learned potentials made this structure. NEP89 quenched the two films, and PET-MAD relaxed them, and then, with every mass set to 25 u, melted the middle of the stack at 5000 K, held it at 3200 K for 4.5 ps, cooled it to 1400 K in 9 ps and then to 100 K, and relaxed it. r²SCAN in our DFT code at 500 eV (PAW, Γ point, dipole correction) then relaxed it for up to 12 steps, towards 0.12 eV/Å. Atoms tagged 0 stayed where the potentials put them, and those tagged 2 moved as one body. The undoped stacks' and crystalline oxides' values were calculated beforehand in our DFT code, with the same PAW files. A threshold shift is the vacuum step of a blank, which is the same stack with a layer of HfO₂, less this stack's. The learned potential is poor for open 4f shells, so it melted Y in place of Ho, and only the DFT relaxation tells the two apart. There Ho is trivalent, with its 4f electrons held in the core, so their levels are left out of the gap.", "check_against_measurements": "This method missed its check: for six elements, differences between mean shifts were 0.32 V off, where 0.25 was allowed and predicting no change gives 0.44. That supports a large change's direction, and not its size. The other quantities are unchecked. No measured shift was compared for Ce. No measured shift was compared for Ho.", "limits": "There is no silicon channel, gate metal or fixed charge, and the layer was put at the interface by hand. The potentials have no explicit long-range electrostatics. PET-MAD's energies favour large dipoles more than r²SCAN's do, so it probably exaggerates differences between layers. The slab's free faces can set its gap. The melt's height is fixed by an assumed volume for each oxide, which the added thickness mostly repeats.", "note": "This is one small glass. Its step scatters from glass to glass by 0.6 to 1.2 V, depending on the layer, so only the mean of many is a prediction. A state's shares are as our DFT code divides it among the atoms, and another division would give other shares.", "caution": "Some of these results are doubtful; see the notes after them.", "zero_of_the_shifts": "The blank only adds HfO₂ to HfO₂, which should shift nothing, yet its vacuum step lies 0.26 ± 0.05 V from that of the stack with no layer, for an unknown cause. So the zero of these shifts is unsure by about that much, and those from the blank were mostly more negative than the measured ones.", "threshold_shift_of_all_cells_V": {"mean": -0.411, "standard_error": 0.067, "cells": 126, "mean_from_the_stack_with_no_layer": -0.133}, "r2SCAN": {"vacuum_step_hafnia_less_silica_eV": -0.98, "slab_gap_eV": 1.809, "highest_filled_state_shares": {"Si": 0.0, "O": 0.94, "Hf": 0.04, "Ce": 0.01, "Ho": 0.01}, "lowest_empty_state_shares": {"Si": 0.0, "O": 0.05, "Hf": 0.0, "Ce": 0.95, "Ho": 0.0}, "threshold_shift_V": -0.393, "largest_force_left_eV_per_angstrom": 0.082, "dopants": {"Ce": {"effective_coordination_number": 5.1, "oxygen_bond_angstrom": 2.221, "share_of_its_oxygens_on_Si": 0.18, "share_of_its_oxygens_on_Hf": 0.64}, "Ho": {"effective_coordination_number": 4.93, "oxygen_bond_angstrom": 2.212, "share_of_its_oxygens_on_Si": 0.36, "share_of_its_oxygens_on_Hf": 0.5}}, "Si_O_Si_bridges": 42, "oxygens_on_one_Si": 12, "O_O_bonds": 0}, "structure_from_the_learned_potentials": {"cell_angstrom": [10.5, 10.5, 29.0], "elements": "Si Si Si O Si O Si O O O O Si Si Si Si O O Si O Si Si O O Si O Si O O Si O O Si O Si O Si Si O Si Si Si O O O O O O O O Si O O O O Si O O O O O O O O O O O O O O O O O O Hf Hf O O O O O O O O O Hf O O O O O O O O Hf O O O Hf O Hf O O Hf O Hf Hf Hf O O O Hf O O Hf Hf O O Hf O O Hf Hf O O O Hf Hf O O Hf Hf O Hf O O O O Hf Hf O O Hf O O O O Ce Ho Ho O Ho O O O Ho O Ce Ho Ho O O O O O O", "tags": "101111000111011101011101101001101000010001110000010101001001000001010111211112112111222122212111221211221122222222112222112121111211212112121221111111111111111111111", "positions_angstrom": [[4.538, 6.065, 10.478], [4.583, 10.281, 6.083], [5.886, 1.693, 12.863], [0.94, 1.174, 10.993], [1.667, 10.288, 10.443], [8.184, 4.0, 10.057], [7.96, 3.932, 8.469], [3.571, 0.845, 5.325], [2.392, 4.998, 7.587], [6.006, 8.494, 13.034], [4.442, 6.445, 12.025], [7.219, 3.213, 15.375], [2.43, 1.911, 5.842], [1.34, 2.737, 11.335], [4.347, 3.058, 10.408], [2.958, 0.472, 9.664], [4.439, 0.126, 7.686], [6.124, 9.591, 14.21], [9.932, 1.533, 7.341], [9.229, 3.924, 11.305], [8.539, 1.032, 11.408], [5.816, 6.803, 9.699], [4.771, 2.489, 8.864], [9.027, 9.544, 13.634], [4.8, 2.357, 11.832], [3.667, 1.329, 8.488], [3.212, 6.364, 9.639], [2.744, 3.464, 5.414], [8.448, 7.494, 6.64], [0.728, 8.427, 16.394], [2.268, 9.372, 11.61], [3.612, 7.319, 6.37], [4.626, 5.274, 20.063], [7.721, 10.218, 5.901], [0.664, 5.128, 5.721], [2.115, 6.365, 8.418], [6.062, 6.389, 8.108], [9.053, 2.446, 12.027], [2.249, 4.91, 5.962], [8.604, 1.15, 8.195], [9.87, 1.815, 5.738], [2.734, 3.118, 10.535], [0.624, 9.35, 9.535], [9.166, 7.732, 10.504], [9.361, 3.34, 5.4], [0.924, 1.578, 5.273], [7.606, 2.42, 8.01], [9.434, 7.773, 7.918], [8.337, 8.736, 5.599], [10.242, 7.941, 9.325], [4.711, 6.505, 7.248], [6.969, 1.065, 11.833], [7.852, 10.403, 7.514], [9.143, 10.209, 12.161], [9.651, 4.77, 6.144], [9.295, 4.494, 7.716], [0.75, 6.652, 9.209], [6.132, 10.405, 5.556], [3.072, 6.178, 5.314], [8.838, 5.134, 12.28], [4.128, 8.732, 5.784], [7.008, 7.414, 7.334], [8.808, 6.131, 5.809], [6.715, 4.896, 8.098], [2.352, 7.602, 7.38], [4.996, 4.513, 10.445], [8.712, 0.802, 5.158], [8.246, 8.884, 16.462], [2.51, 1.845, 7.469], [8.769, 0.898, 9.803], [8.516, 2.218, 15.369], [0.244, 3.793, 10.719], [8.695, 1.668, 23.769], [0.656, 8.571, 18.498], [8.467, 10.429, 19.698], [4.699, 7.367, 17.966], [10.456, 5.207, 16.027], [8.664, 3.418, 21.814], [2.138, 5.182, 19.898], [9.865, 1.584, 20.172], [1.01, 8.654, 23.842], [2.041, 6.968, 18.04], [9.745, 5.193, 20.165], [1.841, 3.283, 18.097], [4.819, 5.156, 22.298], [8.698, 8.66, 23.778], [8.662, 10.407, 21.822], [8.882, 7.938, 13.676], [5.939, 3.409, 22.002], [3.449, 1.66, 23.78], [8.668, 6.918, 21.813], [4.636, 1.571, 20.159], [0.694, 6.912, 22.013], [3.17, 3.45, 19.707], [7.357, 4.986, 19.318], [7.49, 4.811, 15.544], [3.45, 8.651, 23.769], [7.408, 6.909, 23.395], [4.813, 10.355, 18.157], [10.075, 5.164, 22.3], [6.371, 2.823, 16.719], [9.786, 8.704, 20.132], [7.403, 3.414, 23.395], [3.416, 6.89, 21.82], [3.403, 6.935, 19.694], [3.371, 10.304, 19.686], [10.075, 8.659, 22.311], [3.409, 10.413, 21.824], [3.41, 3.4, 21.815], [3.448, 5.147, 23.775], [10.075, 1.662, 22.307], [1.008, 1.662, 23.837], [1.005, 5.162, 23.832], [7.406, 10.411, 23.403], [6.368, 8.804, 17.552], [1.444, 3.036, 12.915], [0.687, 3.412, 22.016], [2.16, 10.407, 23.412], [6.259, 8.657, 23.826], [0.688, 10.409, 22.029], [8.568, 3.432, 19.753], [8.828, 0.348, 16.288], [6.254, 5.16, 23.824], [4.534, 8.656, 20.268], [8.695, 5.168, 23.765], [8.357, 6.847, 19.584], [5.746, 1.641, 18.388], [9.822, 10.419, 18.135], [7.314, 1.786, 19.686], [2.158, 6.903, 23.405], [1.42, 10.123, 15.808], [7.328, 8.733, 19.437], [4.818, 1.661, 22.304], [1.931, 10.305, 17.846], [6.256, 1.666, 23.828], [7.281, 0.328, 17.658], [5.268, 0.429, 13.712], [4.826, 8.655, 22.302], [0.692, 1.68, 18.468], [5.934, 10.41, 22.018], [7.237, 6.865, 17.613], [2.159, 3.408, 23.403], [5.94, 6.906, 22.004], [0.409, 1.4, 16.322], [2.135, 1.528, 19.874], [4.574, 5.598, 15.885], [0.491, 3.44, 14.984], [7.857, 7.032, 11.924], [3.248, 7.451, 16.193], [2.381, 3.87, 15.235], [3.789, 4.91, 13.991], [5.608, 8.979, 15.623], [9.77, 6.974, 18.173], [2.95, 9.398, 14.887], [3.585, 8.39, 12.917], [6.308, 2.865, 13.961], [5.73, 5.163, 17.617], [0.642, 5.118, 18.292], [8.877, 6.768, 15.997], [2.857, 6.753, 14.168], [4.569, 3.331, 18.276], [9.734, 3.211, 18.185], [10.14, 10.162, 14.639], [2.058, 8.69, 19.906], [7.666, 10.224, 14.351]]}, "structure_after_r2SCAN": {"cell_angstrom": [10.5, 10.5, 29.0], "elements": "Si Si Si O Si O Si O O O O Si Si Si Si O O Si O Si Si O O Si O Si O O Si O O Si O Si O Si Si O Si Si Si O O O O O O O O Si O O O O Si O O O O O O O O O O O O O O O O O O Hf Hf O O O O O O O O O Hf O O O O O O O O Hf O O O Hf O Hf O O Hf O Hf Hf Hf O O O Hf O O Hf Hf O O Hf O O Hf Hf O O O Hf Hf O O Hf Hf O Hf O O O O Hf Hf O O Hf O O O O Ce Ho Ho O Ho O O O Ho O Ce Ho Ho O O O O O O", "tags": "101111000111011101011101101001101000010001110000010101001001000001010111211112112111222122212111221211221122222222112222112121111211212112121221111111111111111111111", "positions_angstrom": [[4.583, 6.083, 10.418], [4.583, 10.281, 6.083], [5.966, 1.896, 12.756], [0.91, 1.229, 10.834], [1.625, 10.316, 10.374], [8.149, 4.016, 10.057], [7.96, 3.932, 8.469], [3.571, 0.845, 5.325], [2.392, 4.998, 7.587], [5.997, 8.719, 12.771], [4.619, 6.439, 11.969], [7.522, 3.448, 15.055], [2.43, 1.911, 5.842], [1.333, 2.78, 11.16], [4.336, 3.108, 10.348], [2.974, 0.453, 9.656], [4.439, 0.126, 7.686], [6.184, 9.757, 13.991], [9.932, 1.533, 7.341], [9.267, 3.974, 11.236], [8.568, 1.125, 11.334], [5.847, 6.851, 9.674], [4.771, 2.489, 8.864], [9.093, 9.59, 13.416], [4.777, 2.498, 11.809], [3.667, 1.329, 8.488], [3.217, 6.416, 9.654], [2.744, 3.464, 5.414], [8.448, 7.494, 6.64], [0.978, 8.586, 15.977], [2.147, 9.409, 11.579], [3.612, 7.319, 6.37], [4.999, 5.442, 19.594], [7.721, 10.218, 5.901], [0.664, 5.128, 5.721], [2.115, 6.365, 8.418], [6.062, 6.389, 8.108], [9.138, 2.503, 11.981], [2.249, 4.91, 5.962], [8.604, 1.15, 8.195], [9.87, 1.815, 5.738], [2.727, 3.161, 10.378], [0.611, 9.371, 9.451], [9.171, 7.746, 10.472], [9.361, 3.34, 5.4], [0.924, 1.578, 5.273], [7.606, 2.42, 8.01], [9.434, 7.773, 7.918], [8.337, 8.736, 5.599], [10.252, 7.954, 9.304], [4.711, 6.505, 7.248], [6.986, 1.245, 11.681], [7.852, 10.403, 7.514], [9.145, 10.239, 11.949], [9.651, 4.77, 6.144], [9.295, 4.494, 7.716], [0.756, 6.657, 9.212], [6.132, 10.405, 5.556], [3.072, 6.178, 5.314], [8.926, 5.204, 12.198], [4.128, 8.732, 5.784], [7.008, 7.414, 7.334], [8.808, 6.131, 5.809], [6.715, 4.896, 8.098], [2.352, 7.602, 7.38], [5.01, 4.545, 10.311], [8.712, 0.802, 5.158], [8.508, 9.037, 16.145], [2.51, 1.845, 7.469], [8.829, 0.952, 9.76], [8.765, 2.388, 14.99], [0.242, 3.846, 10.558], [9.072, 1.842, 23.331], [0.98, 8.747, 18.073], [8.794, 10.611, 19.304], [5.043, 7.499, 17.63], [10.762, 5.433, 15.688], [9.042, 3.592, 21.377], [2.5, 5.364, 19.469], [10.226, 1.769, 19.735], [1.388, 8.828, 23.405], [2.376, 7.154, 17.611], [10.127, 5.347, 19.719], [2.13, 3.454, 17.707], [5.196, 5.33, 21.861], [9.076, 8.834, 23.341], [9.039, 10.581, 21.385], [8.924, 7.988, 13.482], [6.316, 3.583, 21.565], [3.826, 1.834, 23.343], [9.045, 7.092, 21.376], [4.977, 1.762, 19.744], [1.072, 7.086, 21.576], [3.481, 3.6, 19.279], [7.711, 5.144, 18.953], [7.856, 5.028, 15.173], [3.828, 8.825, 23.331], [7.786, 7.083, 22.957], [5.116, 10.546, 17.747], [10.452, 5.338, 21.862], [6.775, 3.086, 16.458], [10.157, 8.883, 19.712], [7.781, 3.587, 22.957], [3.793, 7.063, 21.383], [3.734, 7.112, 19.274], [3.703, 10.469, 19.265], [10.452, 8.833, 21.874], [3.787, 10.587, 21.386], [3.788, 3.574, 21.377], [3.826, 5.321, 23.337], [10.453, 1.835, 21.869], [1.385, 1.836, 23.4], [1.383, 5.336, 23.395], [7.784, 10.585, 22.965], [6.686, 8.95, 17.248], [1.46, 3.056, 12.727], [1.064, 3.585, 21.579], [2.537, 10.581, 22.975], [6.637, 8.831, 23.389], [1.066, 10.583, 21.591], [8.937, 3.596, 19.312], [9.088, 0.519, 15.94], [6.631, 5.334, 23.386], [4.897, 8.842, 19.831], [9.073, 5.342, 23.328], [8.718, 7.009, 19.192], [6.066, 1.82, 18.003], [10.117, 10.585, 17.735], [7.662, 1.968, 19.286], [2.536, 7.077, 22.968], [1.661, 10.252, 15.357], [7.687, 8.903, 19.092], [5.196, 1.835, 21.867], [2.222, 10.461, 17.384], [6.634, 1.84, 23.39], [7.564, 0.487, 17.296], [5.407, 0.683, 13.689], [5.204, 8.829, 21.864], [1.02, 1.83, 18.037], [6.311, 10.584, 21.581], [7.566, 7.02, 17.286], [2.536, 3.581, 22.966], [6.318, 7.08, 21.566], [0.654, 1.524, 15.899], [2.471, 1.672, 19.437], [4.878, 5.787, 15.567], [0.628, 3.591, 14.736], [7.85, 7.032, 11.83], [3.65, 7.674, 15.855], [2.576, 3.919, 14.946], [3.973, 5.025, 13.834], [5.763, 9.033, 15.381], [10.107, 7.146, 17.775], [3.229, 9.51, 14.5], [3.643, 8.399, 12.642], [6.478, 3.119, 13.743], [6.052, 5.338, 17.336], [0.994, 5.315, 17.876], [9.167, 6.937, 15.658], [2.982, 6.845, 13.97], [4.841, 3.475, 17.832], [10.058, 3.371, 17.704], [10.282, 10.237, 14.303], [2.406, 8.864, 19.469], [7.76, 10.32, 14.112]]}, "notes_on_the_results": {"known_limit": "Where our DFT code holds a lanthanide's 4f shell in the core, it uses pslibrary's PAW files with an added f projector. That projector was set by agreement with VASP, so a repeat in VASP isn't wholly independent. "}, "run_times": ["melt and quench of 2 cells with the learned potential PET-MAD, 64 runs (165 atoms): 2,097 to 5,542 s each on 4 vCPUs (AMD EPYC, Intel Xeon).", "r²SCAN relaxation in our DFT code, 128 runs (165 atoms): 341 to 6,477 s each on 16 vCPUs (AMD EPYC, Intel Xeon).", "HSE06 single point in our DFT code, 4 runs (165 atoms): 601 to 777 s each on 16 vCPUs (AMD EPYC)."]}